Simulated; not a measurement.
{"formula": "SrReO4Cl", "space_group": "C2/m", "property": "Bader charges", "method": {"name": "r²SCAN, with Bader's analysis of the density", "program": "our DFT code", "known_error": "In our tests on over 100 crystals, our DFT code's and VASP's mean charges of an element differed by 0.01 e in the median, and by about 0.3 e at most, in perchlorates, where our DFT code's match a calculation with all the electrons."}, "notes": ["Sites are numbered by element in the order of the structure's list, and are given only where an element's atoms differ by 0.05 e or more.", "A Bader charge is not an oxidation state: in a salt it's usually smaller, and in an alloy it also counts how the atoms share the space.", "Our own script averages the atoms' charges, and gives any maximum of the density on a bond between two like atoms of a non-metal or metalloid to those atoms.", "The values leave out spin–orbit coupling.", "The remaining notes are on the crystal's structure and ground state.", "The gap in r²SCAN is typically 20 to 30% too narrow, by our tests."], "caution": "The crystal's structure or ground state is in some doubt; see the notes after the results.", "values": {"mean_charges_e": {"Sr": 1.69, "Re": 2.97, "O": -0.97, "Cl": -0.8}, "charges_of_unlike_sites_e": {"O1": -0.93, "O2": -0.95, "O3": -0.99}, "mean_basin_volumes_Å3": {"Sr": 17.5, "Re": 11.8, "O": 18.2, "Cl": 36.0}}, "structure": {"cell": {"a": 10.59, "b": 7.813, "c": 7.271, "beta": 105.71}, "sites": [["Sr", "4i", 0.2109, 0, 0.1275], ["Re", "4i", 0.3653, 0, 0.7402], ["O", "4i", 0.3008, 0, 0.4965], ["O", "4i", 0.466, 0, 0.2077], ["O", "8j", 0.185, 0.3219, 0.156], ["Cl", "4i", 0.0256, 0, 0.7604]], "relaxed_in": "r²SCAN", "starting_structure": "a calculated one, made by putting other elements into a structure from the Materials Project or the Crystallography Open Database and relaxing it with the learned potential PET-OMat"}, "ground_state": {"method": "r²SCAN", "program": "our DFT code", "energy_above_hull_meV_per_atom": 40, "magnetic_order": "none"}, "notes_on_the_results": {"notes": ["The basins leave out 5% of the cell, where the density is under 0.001 electrons per bohr³.", "The remaining notes are on the crystal's structure and ground state.", "The crystal lies 40 meV per atom above another structure of this formula, one built by analogy with a form of PbReO₄Cl, in space group Pmn2_1."]}, "run_times": {"this_property": ["Our DFT code, r²SCAN single point with Bader charges (14 atoms, 144 k-points): 4 s on 16 vCPUs (AMD EPYC)."]}}